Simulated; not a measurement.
{"film": "amorphous InGaZnO₄ of low density (4.75 g/cm³)", "defect": "one added H", "series": "Added H atoms in amorphous InGaZnO₄ of low density (4.75 g/cm³), from site to site", "method": "Plane-wave PAW DFT in our DFT code, at the one k-point (¼, ¼, ¼) and at the film's own fixed lattice. r²SCAN found the structures, with the middle of a smooth cutoff at 330 eV in the searches and then at 540 eV. HSE06, DD-PBE0 and HISS are single points at those structures, at 510 eV. DD-PBE0 has 1/ε∞ = 0.337 of exact exchange, by the film's calculated ε∞, and HISS is a double range-separated hybrid. An even number of electrons was relaxed without spin, and then tested for a lower magnetic state in r²SCAN, but in the hybrids only at saddles with a narrow gap. \"HSE06, relaxed\" is no single point, but has each structure converged again in HSE06. At each charge DFT relaxed starting structures about the site, and for a full shell that stayed there a learned potential proposed more. The lowest form at the site was taken, which needn't be the lowest in the cell. Where hops were searched, it then settled, step by step, into any lower minimum that it reaches with its electrons kept, either over less than 0.2 eV or, if that minimum is no hop away, by a way no higher than its lowest hop. Values are for the settled form unless they say otherwise. H was searched throughout one sphere, of radius 3.5 Å about an O, so its forms lie at different places. At +1 it's a hydroxyl. At −1 it was searched as H⁻ on metal, and separately as a hydroxyl beside two electrons that metals trap within 4.2 Å of the H, and a level takes the lower of those in each method unless it says otherwise. That second search mostly began by drawing two metals together as the O between them made way. It had no learned potential, hops or settling, so how fast its form arises is unknown, and charge 0 wasn't started from it. A hop moves an O or H by over 1.5 Å to another site, or changes what an H is bonded to. It keeps any trapped electrons at every minimum and saddle on its way, and in r²SCAN has a barrier back of at least 0.15 eV. Its barrier is r²SCAN's highest saddle over the start, with no zero-point energy or correction for images. Where it has several, those within 0.1 eV of that one were tested too, and some lower ones, as where its prefactor is large. Its rate adds the waiting time over any of them that lengthens the wait by a quarter or more in some method. An untested one may still be the slowest. A rate is along that one way, and counts no time in any minimum but the start. A hop's end may fall further. A single hop may be undone, so these aren't the activation energies of diffusion. Climbing-image nudged elastic bands (NEBs) ran towards the likeliest neighbouring minima. A saddle was sought at each hump, and any that converged was relaxed down both sides, until saddles, or NEBs with no hump, joined the two ends, or a few rounds had run. The lowest hops found are given, with each sort of end in turn. Rates are from harmonic transition-state theory with quantum modes and no thermal expansion, times Skodje and Truhlar's tunnelling factor for a parabolic barrier. A prefactor is one saddle's rate divided by exp(−barrier/kT), so it includes the zero-point energy, which the barrier leaves out. Every method's rate has r²SCAN's prefactor, in which any other mode within 15 cm⁻¹ of zero counts as 15. The modes are the whole cell's, at the lower cutoff. Structures and charges are r²SCAN's. In, Ga and Zn count as bonded to O within 2.65, 2.35 and 2.5 Å, and to H within 2.45, 2.2 and 2.25. A bond to O is broken or made if it passes that by 0.15 Å on both sides. Coordinates are in Å from the O, the vacant site, the H or the middle of two H.", "film's_making": "The film is modelled by 8 cubic, periodic and stoichiometric cells of 168 atoms, with no surface and no hydrogen of their own. A learned potential cooled each from a melt, at 10 K/ps from 1,900 to 700 K, in a swollen box that it then released, which left it less dense, with wider voids. r²SCAN relaxed the cells to zero pressure, though a cube keeps a shear stress of about 1 GPa, and aged them: it put a vacancy (neutral, and +2) or a proton at each O, or a hydride beside each metal atom, relaxed, undid that and relaxed again, and kept any form that was over 0.04 eV lower with no O–O or metal–metal bond. A wider search can still find lower ones. A sputtered or ALD film isn't made so, and its structure may differ.", "known_errors": "At 34 sites r²SCAN's search was repeated with twice the effort and another seed. Of their 50 lowest barriers, 37 stayed within 0.05 eV. The rest moved by a median of 24%, and three several-fold, mostly as the defect began in another form. At the full cutoff and with opposite finite differences, 12 hops' r²SCAN prefactors moved by 0.08 of a decade (root mean square; 20%), but the harmonic approximation itself wasn't tested. Converged again in cells eight times as large, in r²SCAN at the lower cutoff, 61 barriers moved by 0.10 eV (root mean square; 12% of their mean), and most where the defect rearranges the film widely. Nine more had saddles whose filled level lay over r²SCAN's conduction edge or within 0.3 eV of it, and at least four of those ionised. Even with their electrons kept at the defect, the nine fell by 25% on average (17% in HSE06 at those structures), and two by over 75%. At the same structures, 31 r²SCAN barriers differed in VASP by 0.05 eV (root mean square; 6%). Against the RPA at the same structures, 36 barriers of defects with H were on average 12% lower in r²SCAN, and 7 to 8% in HSE06 and DD-PBE0, while HISS's scattered by 12%. For 24 of bare vacancies, the root mean square difference was 5% in HSE06 and DD-PBE0, 10% in r²SCAN and 14% in HISS. ", "lab_check": "We found no measurement of single hops in a film, or of H⁻'s, so only H⁺'s long-range diffusion was tested. For H⁺ in crystalline In₂O₃, HSE06's diffusivity at 450 °C was 6 times the measured one, within our bar of 30 times, but its activation energy was 44% (0.21 eV) too high, which misses our bar of 25%. In amorphous InGaZnO₄, HSE06's diffusivity (a geometric mean of eight cells) was off from four measured ones by a factor of 12 (from the logarithms' root mean square), within the bar of 30, being about 12 times too low at 100 °C and 19 times too high at 400. Its activation energy was 54% (0.44 eV) over the slope through those four, which misses the bar of 25%, and the other methods' were 46 to 68% over. The search was widened after the first comparison, in which HSE06 had a factor of 14 and 61%. The four are from one study, by way of a later paper's figure, of films rich in H whose ratio we took to be 1:1:1, and don't lie on one line: deuterium's slope up to 200 °C is 0.89 eV, and H's from 300 °C is 1.29. In crystalline ZnO, where we set no bar as measured slopes disagree, HSE06's diffusivity at 300 °C was about 85 times two measured ones, which traps may lower. Models of films' anneals and transistors' drift that were built on like calculations have missed their tests against measurements.", "cell": {"atoms": "In24 Ga24 Zn24 O96", "side_Å": 13.74, "film's_density_g/cm³": 4.75}, "site": "cell 7, site 149, an O that was chosen at random, apart from its cell's others", "charges": [{"charge": "+1", "start": {"hydrogen_is": "a hydroxyl", "hydrogen": [{"nearest_O_Å": 0.972, "next_O_Å": 2.32, "between_those_O_Å": 2.71, "nearest_O's_metals": "Ga at 2.05 Å (5 O), Zn at 2.15 Å (4 O), In at 2.33 Å (5 O)", "Bader_charge_e": 0.59}]}, "search": "13 relaxations at neighbouring places, 35 NEBs and 42 saddles, after pooling with another search in this cell", "hops": [{"hop": "the proton moves to another O", "saddles_on_the_way": 1, "H_moves_Å": [1.15], "film's_change": {"furthest_move": "O by 0.40 Å"}, "saddle": {"its_unstable_mode_moves_most": "H", "hydrogen": [{"nearest_O_Å": 1.175, "next_O_Å": 1.28, "between_those_O_Å": 2.32, "nearest_O's_metals": "Ga at 2.05 Å (5 O), In at 2.07 Å (4 O), In at 2.24 Å (6 O)", "Bader_charge_e": 0.62}], "atoms_within_3.5_Å_of_the_moving_H_xyz": "H 0.00 0.00 0.00; O 0.48 -0.28 1.03; O -0.16 -0.44 -1.19; Ga 0.84 -1.84 -0.25; Zn 1.01 0.24 -2.72; O -0.37 -2.77 0.90; In 1.26 0.99 2.47; In -0.82 -1.35 2.51; In -1.95 -0.54 -2.31; O 2.73 -1.41 -0.45; O -1.07 2.95 -0.29; O 1.44 1.95 -2.07; O -3.02 0.82 -1.11; O -0.60 0.63 3.28; O -2.79 -1.25 1.68", "imaginary_wavenumber_cm⁻¹": 972}, "end": {"hydrogen_is": "a hydroxyl", "hydrogen": [{"nearest_O_Å": 0.983, "next_O_Å": 1.92, "between_those_O_Å": 2.53, "nearest_O's_metals": "Ga at 2.09 Å (5 O), In at 2.12 Å (4 O), In at 2.34 Å (6 O)", "Bader_charge_e": 0.62}]}, "end_over_the_start_eV": {"r²SCAN": 0.55, "HSE06": 0.55, "DD-PBE0": 0.59, "HISS": 0.61, "HSE06, relaxed": 0.54}, "barrier_eV": {"r²SCAN": 0.7, "HSE06": 0.72, "DD-PBE0": 0.79, "HISS": 0.85, "HSE06, relaxed": 0.72}, "barrier's_range_across_methods": {"eV": 0.15, "percent_of_their_mean": 20}, "zero-point_change_eV": -0.15, "rates": {"100 °C": {"prefactor_THz": 1700.0, "log10_of_the_rate_per_second": {"r²SCAN": 5.8, "HSE06": 5.5, "DD-PBE0": 4.6, "HISS": 3.7, "HSE06, relaxed": 5.5}, "range_in_decades": 2.1, "H's_rate_over_D's": 3.0}, "250 °C": {"prefactor_THz": 560.0, "log10_of_the_rate_per_second": {"r²SCAN": 8.0, "HSE06": 7.8, "DD-PBE0": 7.2, "HISS": 6.6, "HSE06, relaxed": 7.8}, "range_in_decades": 1.5, "H's_rate_over_D's": 2.4}, "400 °C": {"prefactor_THz": 310.0, "log10_of_the_rate_per_second": {"r²SCAN": 9.3, "HSE06": 9.1, "DD-PBE0": 8.6, "HISS": 8.1, "HSE06, relaxed": 9.1}, "range_in_decades": 1.1, "H's_rate_over_D's": 2.1}}}, {"hop": "the proton moves to another O", "saddles_on_the_way": 5, "at_the_highest": "a rearrangement on the way", "H_moves_Å": [1.93], "film's_change": {"furthest_move": "O by 3.42 Å", "move_over_0.5_Å": "9 O, 3 In, 2 Ga and 1 Zn", "bonds_broken": "4 In–O, 2 Ga–O and 2 Zn–O", "bonds_made": "2 In–O, 2 Ga–O and 3 Zn–O"}, "saddle": {"its_unstable_mode_moves_most": "O", "hydrogen": [{"nearest_O_Å": 0.987, "next_O_Å": 1.76, "between_those_O_Å": 2.56, "nearest_O's_metals": "Ga at 1.95 Å (4 O), Zn at 2.24 Å (4 O), In at 2.32 Å (5 O)", "Bader_charge_e": 0.6}], "moving_O's_metals": "Zn at 1.93 Å (3 O), In at 1.99 Å (4 O)", "atoms_within_3.5_Å_of_the_moving_O_xyz": "O 0.00 0.00 0.00; H -1.17 -0.63 -1.16; Zn -0.26 1.49 -1.20; In 0.60 0.30 1.87; O -1.13 -1.28 -1.90; Ga 0.07 -2.47 -0.92; O 2.58 -0.15 1.19; O -1.20 -0.32 2.76; O 0.72 1.12 -2.73; O -1.86 2.30 -0.73; O 1.93 -2.16 -0.99; Ga 3.06 -0.84 -0.43; O -1.00 -3.13 0.43", "imaginary_wavenumber_cm⁻¹": 59}, "end": {"hydrogen_is": "a hydroxyl", "hydrogen": [{"nearest_O_Å": 1.029, "next_O_Å": 1.62, "between_those_O_Å": 2.64, "nearest_O's_metals": "Zn at 1.87 Å (3 O), Zn at 2.03 Å (4 O), In at 2.45 Å (5 O)", "Bader_charge_e": 0.63}]}, "end_over_the_start_eV": {"r²SCAN": 0.74, "HSE06": 0.53, "DD-PBE0": 0.54, "HISS": 0.55, "HSE06, relaxed": 0.55}, "barrier_eV": {"r²SCAN": 1.17, "HSE06": 1.11, "DD-PBE0": 1.12, "HISS": 1.08, "HSE06, relaxed": 1.13}, "barrier's_range_across_methods": {"eV": 0.09, "percent_of_their_mean": 8}, "zero-point_change_eV": -0.01, "other_saddles_that_slow_it": [{"over_r²SCAN's_highest_eV": {"r²SCAN": -0.11, "HSE06": -0.01, "DD-PBE0": -0.01, "HISS": 0.02}, "imaginary_wavenumber_cm⁻¹": 99, "zero-point_change_eV": -0.01, "prefactor_THz": {"100 °C": 12.0, "250 °C": 13.0, "400 °C": 13.0}}], "rates": {"100 °C": {"prefactor_THz": 22.0, "log10_of_the_rate_per_second": {"r²SCAN": -2.5, "HSE06": -2.0, "DD-PBE0": -2.1, "HISS": -1.9, "HSE06, relaxed": -2.3}, "range_in_decades": 0.6, "H's_rate_over_D's": 1.1}, "250 °C": {"prefactor_THz": 23.0, "log10_of_the_rate_per_second": {"r²SCAN": 2.0, "HSE06": 2.3, "DD-PBE0": 2.2, "HISS": 2.4, "HSE06, relaxed": 2.1}, "range_in_decades": 0.3, "H's_rate_over_D's": 1.1}, "400 °C": {"prefactor_THz": 23.0, "log10_of_the_rate_per_second": {"r²SCAN": 4.5, "HSE06": 4.7, "DD-PBE0": 4.6, "HISS": 4.7, "HSE06, relaxed": 4.5}, "range_in_decades": 0.2, "H's_rate_over_D's": 1.1}}, "notes": ["Its rates, and H's over D's (in r²SCAN), count the other saddle given too, while the barrier and the prefactor beside them are those of r²SCAN's highest alone. A height over it is from single points at both saddles, as the search left them, with spin tested only at a narrow gap. Relaxed HSE06 takes HSE06's."]}, {"hop": "the proton moves to another O", "saddles_on_the_way": 5, "H_moves_Å": [3.36], "film's_change": {"furthest_move": "O by 3.23 Å", "move_over_0.5_Å": "6 O, 2 In, 2 Ga and 1 Zn", "bonds_broken": "4 In–O, 2 Ga–O and 1 Zn–O", "bonds_made": "4 In–O, 1 Ga–O and 1 Zn–O"}, "saddle": {"its_unstable_mode_moves_most": "H", "hydrogen": [{"nearest_O_Å": 1.206, "next_O_Å": 1.26, "between_those_O_Å": 2.34, "nearest_O's_metals": "Ga at 1.93 Å (4 O), In at 2.25 Å (6 O), In at 2.26 Å (5 O)", "Bader_charge_e": 0.6}], "atoms_within_3.5_Å_of_the_moving_H_xyz": "H 0.00 0.00 0.00; O -0.17 0.35 1.14; O 0.80 -0.63 -0.75; In 1.86 1.01 0.41; In -0.40 -1.88 0.98; O -2.37 -1.52 0.12; O 1.23 2.54 -0.72; Ga 1.27 -2.19 -1.67; Ga -0.83 1.63 2.42; O -2.43 1.88 0.00; Zn -3.01 0.20 -0.73; O -0.01 -3.18 -0.67; In -0.74 3.15 -0.30; O 1.06 -1.96 2.64", "imaginary_wavenumber_cm⁻¹": 1280}, "end": {"hydrogen_is": "a hydroxyl", "hydrogen": [{"nearest_O_Å": 0.996, "next_O_Å": 1.71, "between_those_O_Å": 2.64, "nearest_O's_metals": "Ga at 1.98 Å (4 O), In at 2.33 Å (5 O), In at 2.36 Å (6 O)", "Bader_charge_e": 0.61}]}, "end_over_the_start_eV": {"r²SCAN": 0.38, "HSE06": 0.2, "DD-PBE0": 0.19, "HISS": 0.19, "HSE06, relaxed": 0.22}, "barrier_eV": {"r²SCAN": 1.72, "HSE06": 1.55, "DD-PBE0": 1.59, "HISS": 1.62, "HSE06, relaxed": 1.57}, "barrier's_range_across_methods": {"eV": 0.16, "percent_of_their_mean": 10}, "zero-point_change_eV": -0.13, "rates": {"100 °C": {"prefactor_THz": 2200.0, "log10_of_the_rate_per_second": {"r²SCAN": -7.8, "HSE06": -5.6, "DD-PBE0": -6.1, "HISS": -6.6, "HSE06, relaxed": -5.9}, "range_in_decades": 2.2, "H's_rate_over_D's": 8.1}, "250 °C": {"prefactor_THz": 400.0, "log10_of_the_rate_per_second": {"r²SCAN": -1.9, "HSE06": -0.4, "DD-PBE0": -0.7, "HISS": -1.0, "HSE06, relaxed": -0.6}, "range_in_decades": 1.6, "H's_rate_over_D's": 3.7}, "400 °C": {"prefactor_THz": 190.0, "log10_of_the_rate_per_second": {"r²SCAN": 1.4, "HSE06": 2.6, "DD-PBE0": 2.4, "HISS": 2.1, "HSE06, relaxed": 2.5}, "range_in_decades": 1.2, "H's_rate_over_D's": 2.7}}}, {"hop": "the proton moves to another O", "saddles_on_the_way": 8, "H_moves_Å": [4.68], "film's_change": {"furthest_move": "O by 3.27 Å", "move_over_0.5_Å": "5 O, 2 In, 2 Ga and 2 Zn", "bonds_broken": "4 In–O, 2 Ga–O and 2 Zn–O", "bonds_made": "3 In–O, 2 Ga–O and 1 Zn–O"}, "saddle": {"its_unstable_mode_moves_most": "H", "hydrogen": [{"nearest_O_Å": 1.163, "next_O_Å": 1.27, "between_those_O_Å": 2.42, "nearest_O's_metals": "Ga at 1.87 Å (4 O), Zn at 2.01 Å (4 O), In at 2.21 Å (5 O)", "Bader_charge_e": 0.61}], "atoms_within_3.5_Å_of_the_moving_H_xyz": "H 0.00 0.00 0.00; O 0.57 0.52 -0.87; O -0.68 -0.27 1.05; Ga -1.05 0.49 -1.80; In 1.33 1.31 1.05; Zn -1.52 -1.90 0.33; O -1.48 -1.28 -1.52; Zn 2.47 0.62 -1.51; Ga -1.74 0.32 2.42; O -2.13 1.83 -1.18; O 3.04 0.47 0.40; O 1.48 -1.60 2.54; O 0.64 3.19 0.87", "imaginary_wavenumber_cm⁻¹": 787}, "end": {"hydrogen_is": "a hydroxyl", "hydrogen": [{"nearest_O_Å": 0.989, "next_O_Å": 1.77, "between_those_O_Å": 2.68, "nearest_O's_metals": "Ga at 1.92 Å (4 O), In at 2.11 Å (5 O)", "Bader_charge_e": 0.62}]}, "end_over_the_start_eV": {"r²SCAN": 0.21, "HSE06": 0.05, "DD-PBE0": 0.04, "HISS": 0.02, "HSE06, relaxed": 0.08}, "barrier_eV": {"r²SCAN": 1.73, "HSE06": 1.54, "DD-PBE0": 1.59, "HISS": 1.64, "HSE06, relaxed": 1.56}, "barrier's_range_across_methods": {"eV": 0.19, "percent_of_their_mean": 12}, "zero-point_change_eV": -0.13, "rates": {"100 °C": {"prefactor_THz": 440.0, "log10_of_the_rate_per_second": {"r²SCAN": -8.7, "HSE06": -6.1, "DD-PBE0": -6.8, "HISS": -7.6, "HSE06, relaxed": -6.4}, "range_in_decades": 2.6, "H's_rate_over_D's": 4.5}, "250 °C": {"prefactor_THz": 130.0, "log10_of_the_rate_per_second": {"r²SCAN": -2.5, "HSE06": -0.7, "DD-PBE0": -1.2, "HISS": -1.7, "HSE06, relaxed": -0.9}, "range_in_decades": 1.9, "H's_rate_over_D's": 3.0}, "400 °C": {"prefactor_THz": 73.0, "log10_of_the_rate_per_second": {"r²SCAN": 0.9, "HSE06": 2.4, "DD-PBE0": 2.0, "HISS": 1.6, "HSE06, relaxed": 2.2}, "range_in_decades": 1.4, "H's_rate_over_D's": 2.4}}}]}, {"charge": "−1", "start": {"hydrogen_is": "H on metal", "hydrogen": [{"nearest_O_Å": 2.725, "its_metals": "Ga at 1.72 Å (4 O), Zn at 1.73 Å (3 O)", "Bader_charge_e": -0.47}]}, "search": "43 relaxations at neighbouring places, 24 NEBs and 35 saddles", "ionising": "It can give electrons to the conduction band, as it becomes a hydroxyl. In r²SCAN the lowest such way found has its top 1.15 eV over the start. That is only an upper bound, and has no rate, since the band lies well over its true edge at this k-point.", "hops": [{"hop": "H moves among the metals", "saddles_on_the_way": 1, "H_moves_Å": [3.03], "film's_change": {"furthest_move": "O by 1.49 Å", "move_over_0.5_Å": "2 O, 1 Ga and 1 Zn", "bonds_broken": "1 Zn–O"}, "saddle": {"its_unstable_mode_moves_most": "O", "hydrogen": [{"nearest_O_Å": 2.494, "its_metals": "Zn at 1.73 Å (3 O), Ga at 1.91 Å (4 O)", "Bader_charge_e": -0.47}], "moving_O's_metals": "Ga at 1.90 Å (4 O), In at 2.09 Å (5 O), In at 2.20 Å (6 O)", "atoms_within_3.5_Å_of_the_moving_O_xyz": "O 0.00 0.00 0.00; Ga 0.86 1.09 -1.30; In -0.99 -1.72 0.64; In -0.63 1.67 1.29; Zn -2.19 0.66 -1.08; H -0.91 1.53 -1.86; O 0.70 2.50 -0.14; O -1.22 -0.15 2.41; O 1.04 -0.02 -2.79; O -2.81 -1.00 -0.15; O -0.43 -2.75 -1.11; O -2.71 1.94 0.45; In 0.16 -1.88 -2.87", "imaginary_wavenumber_cm⁻¹": 111}, "end": {"hydrogen_is": "H on metal", "hydrogen": [{"nearest_O_Å": 2.493, "its_metals": "Zn at 1.61 Å (3 O), In at 2.14 Å (4 O)", "Bader_charge_e": -0.43}]}, "end_over_the_start_eV": {"r²SCAN": 0.81, "HSE06": 0.84, "DD-PBE0": 0.92, "HISS": 0.96, "HSE06, relaxed": 0.84}, "barrier_eV": {"r²SCAN": 1.1, "HSE06": 1.16, "DD-PBE0": 1.22, "HISS": 1.3, "HSE06, relaxed": 1.16}, "barrier's_range_across_methods": {"eV": 0.2, "percent_of_their_mean": 17}, "zero-point_change_eV": -0.04, "rates": {"100 °C": {"prefactor_THz": 13.0, "log10_of_the_rate_per_second": {"r²SCAN": -1.7, "HSE06": -2.6, "DD-PBE0": -3.4, "HISS": -4.4, "HSE06, relaxed": -2.6}, "range_in_decades": 2.7, "H's_rate_over_D's": 1.2}, "250 °C": {"prefactor_THz": 11.0, "log10_of_the_rate_per_second": {"r²SCAN": 2.5, "HSE06": 1.8, "DD-PBE0": 1.2, "HISS": 0.5, "HSE06, relaxed": 1.8}, "range_in_decades": 1.9, "H's_rate_over_D's": 1.1}, "400 °C": {"prefactor_THz": 10.0, "log10_of_the_rate_per_second": {"r²SCAN": 4.8, "HSE06": 4.3, "DD-PBE0": 3.8, "HISS": 3.3, "HSE06, relaxed": 4.3}, "range_in_decades": 1.5, "H's_rate_over_D's": 1.1}}}, {"hop": "from H on metal to a hydroxyl", "saddles_on_the_way": 2, "H_moves_Å": [2.24], "film's_change": {"furthest_move": "Zn by 1.59 Å", "move_over_0.5_Å": "2 Zn, 2 In and 3 O", "bonds_broken": "2 In–O and 1 Zn–O", "bonds_made": "2 Zn–O"}, "saddle": {"its_unstable_mode_moves_most": "H", "hydrogen": [{"nearest_O_Å": 1.441, "next_O_Å": 2.83, "between_those_O_Å": 3.3, "nearest_O's_metals": "Zn at 1.93 Å (4 O), Zn at 1.94 Å (4 O), In at 2.25 Å (5 O)", "its_metals": "In at 1.96 Å (3 O)", "Bader_charge_e": 0.06}], "atoms_within_3.5_Å_of_the_moving_H_xyz": "H 0.00 0.00 0.00; O 1.04 0.96 -0.27; In -1.75 -0.83 -0.25; Zn 0.69 0.48 -2.11; Zn 0.47 2.41 0.88; O 0.17 -1.31 -2.50; O -3.06 0.44 0.84; O 0.55 -1.40 2.86; O -2.57 -0.22 -2.22; O 0.71 1.91 2.79", "imaginary_wavenumber_cm⁻¹": 1125}, "end": {"hydrogen_is": "a hydroxyl", "hydrogen": [{"nearest_O_Å": 0.967, "next_O_Å": 2.42, "between_those_O_Å": 2.8, "nearest_O's_metals": "Zn at 2.00 Å (3 O), Zn at 2.03 Å (4 O), In at 2.29 Å (5 O)", "Bader_charge_e": 0.58}], "trapped_electrons": {"of_the_highest_filled_level": "In with 3 O has 30% (and gains 0.84 e), Zn with 3 O has 9% (and gains 0.10 e)", "closest_of_those_metals": "In–Zn at 2.75 Å, against 4.28 in the perfect film"}}, "end_over_the_start_eV": {"r²SCAN": 0.37, "HSE06": 0.46, "DD-PBE0": 0.72, "HISS": 0.95, "HSE06, relaxed": 0.44}, "barrier_eV": {"r²SCAN": 1.33, "HSE06": 1.51, "DD-PBE0": 1.81, "HISS": 2.09, "HSE06, relaxed": 1.5}, "barrier's_range_across_methods": {"eV": 0.77, "percent_of_their_mean": 46}, "zero-point_change_eV": -0.19, "rates": {"100 °C": {"prefactor_THz": 18000.0, "log10_of_the_rate_per_second": {"r²SCAN": -1.7, "HSE06": -4.1, "DD-PBE0": -8.2, "HISS": -12.0, "HSE06, relaxed": -4.0}, "range_in_decades": 10.3, "H's_rate_over_D's": 3.4}, "250 °C": {"prefactor_THz": 3800.0, "log10_of_the_rate_per_second": {"r²SCAN": 2.8, "HSE06": 1.1, "DD-PBE0": -1.9, "HISS": -4.6, "HSE06, relaxed": 1.1}, "range_in_decades": 7.4, "H's_rate_over_D's": 2.1}, "400 °C": {"prefactor_THz": 2000.0, "log10_of_the_rate_per_second": {"r²SCAN": 5.4, "HSE06": 4.0, "DD-PBE0": 1.7, "HISS": -0.4, "HSE06, relaxed": 4.1}, "range_in_decades": 5.7, "H's_rate_over_D's": 1.8}}, "notes": ["At the end, in r²SCAN, the highest filled level lies over the conduction edge or within 0.3 eV of it, so in a larger cell the band may take its electrons.", "Its prefactor is unusually large, as the modes are much softer at the saddle. The harmonic rate may be too high, or another of its saddles may limit it."]}]}], "note_on_the_runs": "A run of rough relaxations has up to four, with the time of all and the steps of the longest.", "run_times": ["rough r²SCAN relaxations of a search, in our DFT code, 6 runs (169 atoms): 199 to 1,555 s each on 4 vCPUs (AMD EPYC, Intel Xeon).", "rough r²SCAN bands, with their saddles and descents, in our DFT code, 59 runs (169 atoms): 172 to 7,031 s each on 8 vCPUs (AMD EPYC, Intel Xeon).", "a rough r²SCAN saddle and its descents, in our DFT code (169 atoms): 577 s on 4 vCPUs (AMD EPYC 9755).", "r²SCAN saddle search and single point, in our DFT code, 7 runs (169 atoms): 312 to 690 s each on 8 vCPUs (AMD EPYC, Intel Xeon).", "single points in HSE06, DD-PBE0, HISS, with the search for lower states, in our DFT code, 9 runs (169 atoms): 41 to 64 s each on one H100.", "HSE06 saddle search and single point, in our DFT code, 5 runs (169 atoms): 40 to 43 s each on one H100.", "r²SCAN relaxation and single point, in our DFT code, 6 runs (169 atoms): 235 to 394 s each on 8 vCPUs (AMD EPYC, AMD EPYC 9755).", "HSE06 relaxation and single point, in our DFT code, 4 runs (169 atoms): 25 to 36 s each on one H100.", "the whole cell's rough r²SCAN force constants, by finite differences, in our DFT code, 8 runs (169 atoms): 212 to 236 s each on one H100.", "rough r²SCAN relaxations of a search, in our DFT code, 10 runs (169 atoms): 502 to 752 s each on 8 vCPUs (AMD EPYC, Intel Xeon).", "single points in HSE06, DD-PBE0, HISS, with the search for lower states, in our DFT code, 3 runs (169 atoms): 42 to 50 s each on one H200.", "HSE06 saddle search and single point, in our DFT code (169 atoms): 32 s on one H200.", "HSE06 relaxation and single point, in our DFT code, 2 runs (169 atoms): 30 to 31 s each on one H200.", "the whole cell's rough r²SCAN force constants, by finite differences, in our DFT code, 2 runs (169 atoms): 204 to 249 s each on one H200.", "single points in r²SCAN, HSE06, DD-PBE0, HISS, with the search for lower states, in our DFT code, 3 runs (169 atoms): 43 to 65 s each on one H100."]}